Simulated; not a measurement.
{"fragment": "Ir(CF3C(O)CC(CF3)O)(CO)2", "formula": "IrC7O4F6", "face": "Ir(211)", "about": "Part of a network of reactions for the thermal atomic layer deposition of Ir on itself. The slab was cut from the crystal at rev-vdW-DF2's lattice (a = 3.859 Å), and is 8.5 Å thick, with its lowest 50% of atoms held. It has (111) terraces three atoms wide, between (100) steps. In rev-vdW-DF2's tests of this slab with Cl, CO and an adatom, a finer k-mesh than the energies' moved an energy of adsorption by up to 0.008 eV (0.4%), a wider cell (where the site was the same) by 0.009 eV (0.5%), and more held layers by 0.02 eV (1.2%), where the percentages are of those energies' mean size.", "method": "Plane-wave PAW DFT. rev-vdW-DF2 made the structures and vibrations, from starts that learned potentials proposed, and r²SCAN+rVV10, optB88-vdW and RPBE are single points on those structures. optB88-vdW is close kin to rev-vdW-DF2, so their agreement shows little, and RPBE has no dispersion, so it binds large fragments too weakly. A star marks what is adsorbed. Each fragment is alone in its cell on a clean face, where a film that grows is crowded and rough. Energies are electronic, with no zero-point energy unless they say so. The slab is Ir120, with its lowest 60 atoms held, in a cell of 1.82 nm² by 25 Å, with a dipole correction. Its k-mesh is 2×2 shifted for structures and 2×2 shifted for energies, which are extrapolated from a Gaussian smearing of 0.2 eV. Each energy had a search for lower electronic states. rev-vdW-DF2's also tested for a magnet, and the other methods have spin only where it found one. Free molecules and solids were relaxed in rev-vdW-DF2 too, in cells and meshes of their own, and each method has one cutoff for them and the slab. Atoms count as bonded within 1.22 times the sum of their covalent radii plus 0.1 Å, and hollows of different stacking aren't told apart. Wavenumbers are with the slab held still, so by the reduced mass the stretch of a bond to one of its atoms is too low, by up to about half where that atom is much the lighter.", "search": "The learned potential PET-MAD relaxed 112 starts, which were made by docking it at random sites. It then tried 96 changes to the lowest. Another learned potential relaxed 144 more starts. DFT relaxed 4 of the proposed structures.", "known_errors": ["Against 9 binding energies of H, O and small molecules on Ru, Rh and Ir, derived from measurements, the mean absolute error was 0.33 eV (29% of the mean size) in rev-vdW-DF2, 0.49 (43%) in r²SCAN+rVV10, 0.33 (29%) in optB88-vdW and 0.29 (25%) in RPBE. In rev-vdW-DF2, all of them were too strong. RPBE's error is mostly that of NH₃ and two alkanes, which it binds too weakly or not at all. In rev-vdW-DF2, 7 differences between them of over 0.2 eV (0.61 on average) were 25% off, and 100% had the right sign. So rev-vdW-DF2 missed our pass mark (0.2 eV and 25%, with differences under 50% off and 85% right in sign). Trends between faces are barely tested. No measured case had a halogen, a precursor or a large ligand, or was on Mo or a compound.", "In all 26 whole reactions that were checked against tabulated enthalpies (of metal halides, carbonyls and RuO₄), all four methods put the way from the gaseous precursor to the film too far uphill, by a mean 1.6 to 1.9 eV a molecule (47% to 57% of the mean size). Their spread doesn't show this error, and how it's shared among the steps is unknown.", "A random 75 early fragments were searched again, about three times as hard and from another seed. In rev-vdW-DF2 that found a state over 0.1 eV lower (3% of a mean formation energy) in 6 of them, by at most 0.8 eV. The larger ones among them had had about 50 to 65 starts on PET-MAD, where later ones have 112."], "first_starts_that_became_something_else_on_PET-MAD": {"Ir(CF3C(O)CC(CF3)O)(CO)* + CO*": 6, "Ir(CF2C(O)CC(CF3)O)(CO)2* + F*": 2, "Ir(CF3C(O)CC(CF3)O)C(CO)* + O*": 2, "Ir(CF3C(O)CC(CF3)OCO)* + CO*": 1, "others": 1}, "formation_energy_eV": {"reaction": "Ir(solid) + 7 CH4(g) + 4 H2O(g) + 6 HF(g) → Ir(CF3C(O)CC(CF3)O)(CO)2* + 21 H2(g)", "rev-vdW-DF2": 10.6, "r²SCAN+rVV10": 11.24, "optB88-vdW": 10.17, "RPBE": 14.43, "range": "4.26 eV, 37% of their mean size (1.07 eV without RPBE)", "signs": "agree"}, "in_rev-vdW-DF2": {"bonded": "Ir to 5 Ir; C to 1 Ir (×3); O to 1 Ir (×2)", "bonds_to_the_slab_Å": {"Ir1–Ir(s)": [2.73, 2.74, 2.74, 2.83, 2.83], "C4–Ir(s)": [2.07], "O6–Ir(s)": [2.09], "C8–Ir(s)": [2.04], "C9–Ir(s)": [2.26], "O10–Ir(s)": [2.06]}, "own_bonds_Å": {"Ir1–C2": 1.87, "C2–O3": 1.15, "Ir1–C4": 2.02, "C4–O5": 1.18, "O6–C7": 1.26, "Ir1–C8": 2.12, "C7–C8": 1.45, "C8–C9": 1.46, "C9–O10": 1.33, "C9–C11": 1.53, "C11–F12": 1.35, "C11–F13": 1.35, "C11–F14": 1.35, "C7–C15": 1.54, "C15–F16": 1.35, "C15–F17": 1.35, "C15–F18": 1.35}, "bader_charge_e": -0.84, "bader_charges_e": {"Ir1": 0.41, "C2": 1.0, "O3": -1.08, "C4": 0.81, "O5": -1.08, "O6": -1.03, "C7": 0.85, "C8": -0.23, "C9": 0.63, "O10": -0.98, "C11": 1.77, "F12": -0.63, "F13": -0.63, "F14": -0.61, "C15": 1.79, "F16": -0.62, "F17": -0.61, "F18": -0.61}, "work_function_eV": {"clean": 5.53, "with_it": 5.92}, "d_band_centre_of_the_bonded_atoms_when_clean_eV": -2.08, "largest_move_of_a_slab_atom_Å": 0.19, "wavenumbers_cm-1": "30 35 44 51 56 62 68 71 83 86 102 114 135 161 170 181 190 205 247 270 300 352 362 404 419 423 458 463 470 492 495 498 524 543 571 584 619 665 694 710 759 834 1026 1080 1090 1105 1118 1138 1192 1228 1289 1415 1767 2019", "poses_and_their_eV_above_it_on_the_structures_mesh": [["Ir to 5 Ir; C to 1 Ir (×3); O to 1 Ir (×2)", 0.0], ["Ir to 5 Ir; C to 1 Ir (×3); O to 1 Ir (×2)", 0.24]], "structure_Å": "Ir1 0.00 0.00 0.97; C2 -0.28 1.27 2.31; O3 -0.43 2.08 3.12; C4 1.96 -0.05 1.44; O5 2.67 -0.19 2.38; O6 -0.57 -3.83 1.93; C7 -0.58 -2.68 2.45; C8 -1.20 -1.49 1.89; C9 -2.57 -1.03 2.11; O10 -2.95 0.24 1.99; C11 -3.54 -1.83 2.99; F12 -3.22 -3.15 3.03; F13 -4.81 -1.72 2.54; F14 -3.50 -1.36 4.26; C15 0.19 -2.59 3.78; F16 0.05 -1.37 4.34; F17 -0.28 -3.51 4.65; F18 1.50 -2.83 3.58; Ir(s) 0.34 -1.32 -1.40; Ir(s) -0.24 1.39 -1.37; Ir(s) 2.24 0.46 -0.54; Ir(s) -2.52 0.94 0.10; Ir(s) -2.01 -1.76 0.04; Ir(s) -1.34 -4.42 0.07"}, "doubts": ["Some of these results are doubtful; see the notes after them."], "notes_on_the_results": {"doubts": ["In DFT 2 of its 4 starts didn't stay whole, and the lowest of those became Ir(CF3C(O)CC(CF3)O)(CO)* + CO*, so this minimum may be a high and short-lived one, whose energy is no guide to how strongly the face binds it."]}, "run_times": ["a search for a fragment's poses with the learned potential PET-MAD (138 atoms): 1,676 s on 16 vCPUs (AMD EPYC).", "relaxations with a learned potential, and not DFT (138 atoms): 43 s on one shared H100.", "rev-vdW-DF2 relaxation of a slab, 5 runs (120 to 138 atoms): 117 to 1,565 s each on 16 vCPUs (AMD EPYC, Intel Xeon).", "rev-vdW-DF2 single point on a slab, with a search for lower electronic states, 3 runs (120 to 138 atoms): 74 to 692 s each on 16 vCPUs (AMD EPYC).", "r²SCAN+rVV10 single point on a slab, with a search for lower electronic states, 2 runs (120 to 138 atoms): 294 to 390 s each on 16 vCPUs (AMD EPYC, Intel Xeon).", "optB88-vdW single point on a slab, with a search for lower electronic states, 2 runs (120 to 138 atoms): 106 to 119 s each on 16 vCPUs (AMD EPYC).", "RPBE single point on a slab, with a search for lower electronic states, 2 runs (120 to 138 atoms): 81 to 84 s each on 16 vCPUs (AMD EPYC).", "rev-vdW-DF2 force constants of an adsorbate by finite differences in the DFT code, 3 runs (138 atoms): 1,760 to 2,520 s each on 16 vCPUs (AMD EPYC, Intel Xeon)."]}